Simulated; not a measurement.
{"fragment": "TiCp", "formula": "TiC5H5", "abbreviations": {"Cp": "cyclopentadienyl, C5H5"}, "face": "Al₃Ti(110)", "about": "Part of a network of reactions for the thermal atomic layer deposition of Al3Ti on itself. The slab was cut from the crystal at rev-vdW-DF2's lattice (a = 3.833, c = 8.610 Å), and is 8.1 Å thick, with its lowest 57% of atoms held and Al outermost. In rev-vdW-DF2 it had the lowest surface energy of 23 endings of 9 low-index faces that aren't polar, each in its smallest cell, at chemical potentials midway between those of the film's equilibria with its two neighbouring solids. In rev-vdW-DF2's tests of this slab with Cl, CO and an adatom, a finer k-mesh than the energies' moved an energy of adsorption by up to 0.03 eV (1.9%), a wider cell (where the site was the same) by 0.007 eV (0.5%), and more held layers by 0.07 eV (4.5%), where the percentages are of those energies' mean size.", "method": "Plane-wave PAW DFT. rev-vdW-DF2 made the structures and vibrations, from starts that learned potentials proposed, and r²SCAN+rVV10, optB88-vdW and RPBE are single points on those structures. optB88-vdW is close kin to rev-vdW-DF2, so their agreement shows little, and RPBE has no dispersion, so it binds large fragments too weakly. A star marks what is adsorbed. Each fragment is alone in its cell on a clean face, where a film that grows is crowded and rough. Energies are electronic, with no zero-point energy unless they say so. The slab is Al66Ti18, with its lowest 48 atoms held, in a cell of 1.40 nm² by 25 Å, with a dipole correction. Its k-mesh is 2×2 shifted for structures and 3×3 shifted for energies, which are extrapolated from a Gaussian smearing of 0.2 eV. Each energy had a search for lower electronic states. rev-vdW-DF2's also tested for a magnet, and the other methods have spin only where it found one. Free molecules and solids were relaxed in rev-vdW-DF2 too, in cells and meshes of their own, and each method has one cutoff for them and the slab. Atoms count as bonded within 1.22 times the sum of their covalent radii plus 0.1 Å, and hollows of different stacking aren't told apart. Wavenumbers are with the slab held still, so by the reduced mass the stretch of a bond to one of its atoms is too low, by up to about half where that atom is much the lighter.", "search": "The learned potential PET-MAD relaxed 112 starts, which were made by docking it at random sites. It then tried 96 changes to the lowest. Another learned potential relaxed 144 more starts. DFT relaxed 4 of the proposed structures.", "known_errors": ["Against 9 binding energies of H, O and small molecules on Ru, Rh and Ir, derived from measurements, the mean absolute error was 0.33 eV (29% of the mean size) in rev-vdW-DF2, 0.49 (43%) in r²SCAN+rVV10, 0.33 (29%) in optB88-vdW and 0.29 (25%) in RPBE. In rev-vdW-DF2, all of them were too strong. RPBE's error is mostly that of NH₃ and two alkanes, which it binds too weakly or not at all. In rev-vdW-DF2, 7 differences between them of over 0.2 eV (0.61 on average) were 25% off, and 100% had the right sign. So rev-vdW-DF2 missed our pass mark (0.2 eV and 25%, with differences under 50% off and 85% right in sign). Trends between faces are barely tested. No measured case had a halogen, a precursor or a large ligand, or was on Mo or a compound.", "In all 26 whole reactions that were checked against tabulated enthalpies (of metal halides, carbonyls and RuO₄), all four methods put the way from the gaseous precursor to the film too far uphill, by a mean 1.6 to 1.9 eV a molecule (47% to 57% of the mean size). Their spread doesn't show this error, and how it's shared among the steps is unknown.", "A random 75 early fragments were searched again, about three times as hard and from another seed. In rev-vdW-DF2 that found a state over 0.1 eV lower (3% of a mean formation energy) in 6 of them, by at most 0.8 eV. The larger ones among them had had about 50 to 65 starts on PET-MAD, where later ones have 112."], "first_starts_that_became_something_else_on_PET-MAD": {"TiH(cyclo[CCHCHCHCH])*": 4, "Ti(cyclo[CCHCHCHCH])* + H*": 1, "TiH(cyclo[CCCHCHCH])* + H*": 1}, "formation_energy_eV": {"reaction": "Ti(solid) + 5 CH4(g) → Ti(Cp)* + 7.5 H2(g)", "rev-vdW-DF2": 3.97, "r²SCAN+rVV10": 4.3, "optB88-vdW": 3.93, "RPBE": 4.99, "range": "1.06 eV, 25% of their mean size (0.37 eV without RPBE)", "signs": "agree"}, "in_rev-vdW-DF2": {"bonded": "Ti to 5 Al", "bonds_to_the_slab_Å": {"Ti1–Al(s)": [2.65, 2.8, 2.8, 2.8, 2.81]}, "own_bonds_Å": {"Ti1–C2": 2.38, "Ti1–C4": 2.35, "C2–C4": 1.42, "Ti1–C6": 2.33, "C4–C6": 1.43, "Ti1–C8": 2.34, "C6–C8": 1.42, "Ti1–C10": 2.37, "C2–C10": 1.42, "C8–C10": 1.42}, "bader_charge_e": 0.56, "bader_charges_e": {"Ti1": 1.09, "C2": -0.14, "C4": -0.16, "C6": -0.17, "C8": -0.16, "C10": -0.14}, "work_function_eV": {"clean": 4.3, "with_it": 4.09}, "moment_of_the_cell_μB": 0.6, "largest_move_of_a_slab_atom_Å": 0.26, "wavenumbers_cm-1": "42 48 58 102 130 165 306 323 386 592 593 766 775 782 820 825 858 873 998 999 1047 1054 1111 1245 1345 1355 1416 1417 3129 3131 3143 3145 3154", "poses_and_their_eV_above_it_on_the_structures_mesh": [["Ti to 5 Al", 0.0], ["Ti to 4 Al and 1 Ti", 0.04]], "structure_Å": "Ti1 0.00 0.00 1.29; C2 -1.26 0.14 3.30; H3 -2.34 0.28 3.25; C4 -0.58 -1.10 3.28; H5 -1.05 -2.09 3.29; C6 0.82 -0.84 3.30; H7 1.61 -1.59 3.34; C8 1.00 0.57 3.33; H9 1.95 1.10 3.36; C10 -0.29 1.18 3.33; H11 -0.49 2.25 3.35; Al(s) 0.01 0.00 -1.36; Al(s) 1.34 -2.13 0.05; Al(s) -1.33 2.13 0.04; Al(s) -1.33 -2.13 0.05; Al(s) 1.34 2.13 0.05"}, "run_times": ["a search for a fragment's poses with the learned potential PET-MAD (95 atoms): 511 s on 16 vCPUs (AMD EPYC).", "relaxations with a learned potential, and not DFT (95 atoms): 15 s on one shared H100.", "rev-vdW-DF2 relaxation of a slab, 5 runs (84 to 95 atoms): 22 to 732 s each on 16 vCPUs (AMD EPYC, Intel Xeon).", "rev-vdW-DF2 single point on a slab, with a search for lower electronic states, 4 runs (84 to 95 atoms): 16 to 228 s each on 16 vCPUs (AMD EPYC).", "r²SCAN+rVV10 single point on a slab, with a search for lower electronic states, 2 runs (84 to 95 atoms): 87 to 941 s each on 16 vCPUs (AMD EPYC).", "optB88-vdW single point on a slab, with a search for lower electronic states, 2 runs (84 to 95 atoms): 23 to 631 s each on 16 vCPUs (AMD EPYC, Intel Xeon).", "RPBE single point on a slab, with a search for lower electronic states, 2 runs (84 to 95 atoms): 21 to 149 s each on 16 vCPUs (AMD EPYC).", "rev-vdW-DF2 force constants of an adsorbate by finite differences in the DFT code, 2 runs (95 atoms): 1,565 to 2,057 s each on 16 vCPUs (Intel Xeon)."]}